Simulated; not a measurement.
{"series": "the step X• + HF → X–F + H (X is the site's own atom), at the dangling bonds in a stack of Al₂O₃ on Si(001)", "what_changes": "the site", "about": "These values are gathered from the members' own records, and the series may have further members that aren't given here. A pair of members is compared in the methods that have both. The methods disagree on it if two put it in opposite orders, each by more than any stated margin, and it's otherwise too close to tell if one is within that margin. Signs are counted likewise. A percentage is null where the mean size is within the margin. Agreement between methods doesn't show that they're right.", "quantities": [{"quantity": "the barrier from the start, in eV", "methods_and_checks": ["Plane-wave PAW DFT, with waves that fade out about a cutoff of 510 eV and end at 561, the one k-point (¼, ¼, ¼) and 0.01 eV of Gaussian smearing. A learned potential proposed each route, and r²SCAN and HSE06 each relaxed its ends and its elastic band, unless a member's note says otherwise. The other hybrids are single points on HSE06's path, and the other functionals on r²SCAN's. Each member has its own lowest route, so the partner atoms can differ, as well as what the series changes. A route has a start and an end. Each is this route's own local minimum, with the reactants or the products side by side, and their lowest form can lie well under it. A site alone was relaxed once from the clean stack's structure, with no search for lower forms. Against 10 measured activation energies of H₂'s reaction with dangling bonds and of the H's loss, with zero-point terms, HSE06 was 0.35 eV off on average (16% of their size). That missed our marks, but beat predicting no change between like cases. The others' mean misses were: HISS 0.36 eV (17%), r²SCAN 0.39 eV (18%). At the Si and Ge of a channel, its barriers counted from H₂ in the gas were on average 0.33 eV too low (21%), and its energies to free an H atom 0.48 eV too high (18%). Some of the measured barriers count from H₂ dissolved in the oxide, which could move that first error by 0.1 eV (6%) either way. Those are all in Si, SiGe, SiC or SiO₂, and no other material's, passivant's or step's energy was checked. On Al₂O₃ on Si(001): The disorder of so small a cell leaves a built-in field of about 0.7 V/nm in the film, in HSE06, which shifts its levels with depth."], "members": [{"member": "a dangling bond on Si, backed by three Si, at H108, 0.9 Å into the Si from interface 1, the upper (001) face of Si under Al₂O₃", "note": "In HSE06 and r²SCAN the start reacted as it relaxed, so it was relaxed again with Si97–F256 held apart, at about a learned potential's distance. It is no minimum, and energies that count from it depend on that distance. In HSE06 and r²SCAN the H that is given off ends bonded to Si91, and not as a free atom. In HSE06 the path from the end has to climb at least 1.01 eV out of a well past the top, which is more than its barrier. So no rate is given that way. In HSE06 the path passes a well of at least 1.01 eV, so it is more than one step, and only one of its tops was climbed. In HSE06 the path dips at least 1.01 eV under its start on that side of the top, so the barrier from that dip is higher. In r²SCAN the path from the end has to climb at least 0.89 eV out of a well past the top, which is more than its barrier. So no rate is given that way. In r²SCAN the path passes a well of at least 0.89 eV, so it is more than one step, and only one of its tops was climbed. In r²SCAN the path dips at least 0.89 eV under its start on that side of the top, so the barrier from that dip is higher.", "HSE06": 0.61, "HISS": 0.73, "LC-ωPBE": 0.86, "r²SCAN": 0.5, "r²SCAN+rVV10": 0.51, "RPBE": 0.5}, {"member": "a dangling bond on Si, backed by three Si, at H126, 0.5 Å into the Si from interface 2, the lower (001) face of Si under Al₂O₃", "note": "The two functionals' paths differ, so only the values on r²SCAN's, whose climbed top is the lower, are given here. In HSE06 and r²SCAN the H that is given off ends bonded to Si8, and not as a free atom. In HSE06 and r²SCAN the program warned that an end may lie above its minimum, which would make the barrier from it too low. In HSE06 the path passes a well of at least 0.31 eV, so it is more than one step, and only one of its tops was climbed. In HSE06 the path dips at least 0.11 eV under its start on that side of the top, so the barrier from that dip is higher. In HSE06 the path dips at least 0.24 eV under its end on that side of the top, so the barrier from that dip is higher. In r²SCAN the path passes a well of at least 0.26 eV, so it is more than one step, and only one of its tops was climbed. In r²SCAN the path dips at least 0.26 eV under its end on that side of the top, so the barrier from that dip is higher. In r²SCAN another route's end, with the products placed otherwise, lies 0.13 eV under this one's, so the barrier from there is that much higher. HSE06's band came to another top than r²SCAN's, with an atom over 0.7 Å away. So their barriers differ by the route as well as by the functional, and the top's vibrations aren't those of HSE06's. An H lies between its bonds at only one of HSE06's and r²SCAN's tops. So r²SCAN's zero-point terms may not suit the hybrids' barriers, and neither the hybrids' rates nor an isotope ratio is given.", "r²SCAN": 0.28, "r²SCAN+rVV10": 0.27, "RPBE": 0.23}, {"member": "a dangling bond on Si, backed by two Si and one O, at H114, 0.6 Å into the Si from interface 1, the upper (001) face of Si under Al₂O₃", "note": "In HSE06 and r²SCAN the H that is given off ends bonded to Si90, and not as a free atom."}, {"member": "a dangling bond on Si, backed by two Si and one O, at H120, 0.6 Å into the Si from interface 2, the lower (001) face of Si under Al₂O₃", "note": "In HSE06 and r²SCAN the H that is given off ends bonded to Si13, and not as a free atom. In HSE06 and r²SCAN the program warned that an end may lie above its minimum, which would make the barrier from it too low. In HSE06 the path passes a well of at least 0.51 eV, so it is more than one step, and only one of its tops was climbed. In HSE06 the path dips at least 0.47 eV under its start on that side of the top, so the barrier from that dip is higher. In r²SCAN the path passes a well of at least 0.21 eV, so it is more than one step, and only one of its tops was climbed. In r²SCAN the path dips at least 0.10 eV under its start on that side of the top, so the barrier from that dip is higher.", "HSE06": 1.12, "HISS": 1.26, "LC-ωPBE": 1.36, "r²SCAN": 1.07, "r²SCAN+rVV10": 1.06, "RPBE": 0.96}]}, {"quantity": "the reverse barrier, in eV", "methods_and_checks": ["Plane-wave PAW DFT, with waves that fade out about a cutoff of 510 eV and end at 561, the one k-point (¼, ¼, ¼) and 0.01 eV of Gaussian smearing. A learned potential proposed each route, and r²SCAN and HSE06 each relaxed its ends and its elastic band, unless a member's note says otherwise. The other hybrids are single points on HSE06's path, and the other functionals on r²SCAN's. Each member has its own lowest route, so the partner atoms can differ, as well as what the series changes. A route has a start and an end. Each is this route's own local minimum, with the reactants or the products side by side, and their lowest form can lie well under it. A site alone was relaxed once from the clean stack's structure, with no search for lower forms. Against 10 measured activation energies of H₂'s reaction with dangling bonds and of the H's loss, with zero-point terms, HSE06 was 0.35 eV off on average (16% of their size). That missed our marks, but beat predicting no change between like cases. The others' mean misses were: HISS 0.36 eV (17%), r²SCAN 0.39 eV (18%). At the Si and Ge of a channel, its barriers counted from H₂ in the gas were on average 0.33 eV too low (21%), and its energies to free an H atom 0.48 eV too high (18%). Some of the measured barriers count from H₂ dissolved in the oxide, which could move that first error by 0.1 eV (6%) either way. Those are all in Si, SiGe, SiC or SiO₂, and no other material's, passivant's or step's energy was checked. On Al₂O₃ on Si(001): The disorder of so small a cell leaves a built-in field of about 0.7 V/nm in the film, in HSE06, which shifts its levels with depth."], "members": [{"member": "a dangling bond on Si, backed by three Si, at H108, 0.9 Å into the Si from interface 1, the upper (001) face of Si under Al₂O₃", "note": "In HSE06 and r²SCAN the start reacted as it relaxed, so it was relaxed again with Si97–F256 held apart, at about a learned potential's distance. It is no minimum, and energies that count from it depend on that distance. In HSE06 and r²SCAN the H that is given off ends bonded to Si91, and not as a free atom. In HSE06 the path from the end has to climb at least 1.01 eV out of a well past the top, which is more than its barrier. So no rate is given that way. In HSE06 the path passes a well of at least 1.01 eV, so it is more than one step, and only one of its tops was climbed. In HSE06 the path dips at least 1.01 eV under its start on that side of the top, so the barrier from that dip is higher. In r²SCAN the path from the end has to climb at least 0.89 eV out of a well past the top, which is more than its barrier. So no rate is given that way. In r²SCAN the path passes a well of at least 0.89 eV, so it is more than one step, and only one of its tops was climbed. In r²SCAN the path dips at least 0.89 eV under its start on that side of the top, so the barrier from that dip is higher.", "HSE06": 0.47, "HISS": 0.59, "LC-ωPBE": 0.63, "r²SCAN": 0.43, "r²SCAN+rVV10": 0.4, "RPBE": 0.35}, {"member": "a dangling bond on Si, backed by three Si, at H126, 0.5 Å into the Si from interface 2, the lower (001) face of Si under Al₂O₃", "note": "The two functionals' paths differ, so only the values on r²SCAN's, whose climbed top is the lower, are given here. In HSE06 and r²SCAN the H that is given off ends bonded to Si8, and not as a free atom. In HSE06 and r²SCAN the program warned that an end may lie above its minimum, which would make the barrier from it too low. In HSE06 the path passes a well of at least 0.31 eV, so it is more than one step, and only one of its tops was climbed. In HSE06 the path dips at least 0.11 eV under its start on that side of the top, so the barrier from that dip is higher. In HSE06 the path dips at least 0.24 eV under its end on that side of the top, so the barrier from that dip is higher. In r²SCAN the path passes a well of at least 0.26 eV, so it is more than one step, and only one of its tops was climbed. In r²SCAN the path dips at least 0.26 eV under its end on that side of the top, so the barrier from that dip is higher. In r²SCAN another route's end, with the products placed otherwise, lies 0.13 eV under this one's, so the barrier from there is that much higher. HSE06's band came to another top than r²SCAN's, with an atom over 0.7 Å away. So their barriers differ by the route as well as by the functional, and the top's vibrations aren't those of HSE06's. An H lies between its bonds at only one of HSE06's and r²SCAN's tops. So r²SCAN's zero-point terms may not suit the hybrids' barriers, and neither the hybrids' rates nor an isotope ratio is given.", "r²SCAN": 0.48, "r²SCAN+rVV10": 0.45, "RPBE": 0.53}, {"member": "a dangling bond on Si, backed by two Si and one O, at H114, 0.6 Å into the Si from interface 1, the upper (001) face of Si under Al₂O₃", "note": "In HSE06 and r²SCAN the H that is given off ends bonded to Si90, and not as a free atom.", "HSE06": 1.76, "HISS": 2.0, "LC-ωPBE": 2.12, "r²SCAN+rVV10": 1.76, "RPBE": 1.47}, {"member": "a dangling bond on Si, backed by two Si and one O, at H120, 0.6 Å into the Si from interface 2, the lower (001) face of Si under Al₂O₃", "note": "In HSE06 and r²SCAN the H that is given off ends bonded to Si13, and not as a free atom. In HSE06 and r²SCAN the program warned that an end may lie above its minimum, which would make the barrier from it too low. In HSE06 the path passes a well of at least 0.51 eV, so it is more than one step, and only one of its tops was climbed. In HSE06 the path dips at least 0.47 eV under its start on that side of the top, so the barrier from that dip is higher. In r²SCAN the path passes a well of at least 0.21 eV, so it is more than one step, and only one of its tops was climbed. In r²SCAN the path dips at least 0.10 eV under its start on that side of the top, so the barrier from that dip is higher.", "HSE06": 1.82, "HISS": 2.0, "LC-ωPBE": 2.03, "r²SCAN+rVV10": 1.83, "RPBE": 1.63}]}, {"quantity": "the reaction energy, in eV", "methods_and_checks": ["Plane-wave PAW DFT, with waves that fade out about a cutoff of 510 eV and end at 561, the one k-point (¼, ¼, ¼) and 0.01 eV of Gaussian smearing. A learned potential proposed each route, and r²SCAN and HSE06 each relaxed its ends and its elastic band, unless a member's note says otherwise. The other hybrids are single points on HSE06's path, and the other functionals on r²SCAN's. Each member has its own lowest route, so the partner atoms can differ, as well as what the series changes. A route has a start and an end. Each is this route's own local minimum, with the reactants or the products side by side, and their lowest form can lie well under it. A site alone was relaxed once from the clean stack's structure, with no search for lower forms. Against 10 measured activation energies of H₂'s reaction with dangling bonds and of the H's loss, with zero-point terms, HSE06 was 0.35 eV off on average (16% of their size). That missed our marks, but beat predicting no change between like cases. The others' mean misses were: HISS 0.36 eV (17%), r²SCAN 0.39 eV (18%). At the Si and Ge of a channel, its barriers counted from H₂ in the gas were on average 0.33 eV too low (21%), and its energies to free an H atom 0.48 eV too high (18%). Some of the measured barriers count from H₂ dissolved in the oxide, which could move that first error by 0.1 eV (6%) either way. Those are all in Si, SiGe, SiC or SiO₂, and no other material's, passivant's or step's energy was checked. On Al₂O₃ on Si(001): The disorder of so small a cell leaves a built-in field of about 0.7 V/nm in the film, in HSE06, which shifts its levels with depth."], "members": [{"member": "a dangling bond on Si, backed by three Si, at H108, 0.9 Å into the Si from interface 1, the upper (001) face of Si under Al₂O₃", "note": "In HSE06 and r²SCAN the start reacted as it relaxed, so it was relaxed again with Si97–F256 held apart, at about a learned potential's distance. It is no minimum, and energies that count from it depend on that distance. In HSE06 and r²SCAN the H that is given off ends bonded to Si91, and not as a free atom. In HSE06 the path from the end has to climb at least 1.01 eV out of a well past the top, which is more than its barrier. So no rate is given that way. In HSE06 the path passes a well of at least 1.01 eV, so it is more than one step, and only one of its tops was climbed. In HSE06 the path dips at least 1.01 eV under its start on that side of the top, so the barrier from that dip is higher. In r²SCAN the path from the end has to climb at least 0.89 eV out of a well past the top, which is more than its barrier. So no rate is given that way. In r²SCAN the path passes a well of at least 0.89 eV, so it is more than one step, and only one of its tops was climbed. In r²SCAN the path dips at least 0.89 eV under its start on that side of the top, so the barrier from that dip is higher.", "HSE06": 0.14, "HISS": 0.14, "LC-ωPBE": 0.23, "r²SCAN": 0.08, "r²SCAN+rVV10": 0.12, "RPBE": 0.14}, {"member": "a dangling bond on Si, backed by three Si, at H126, 0.5 Å into the Si from interface 2, the lower (001) face of Si under Al₂O₃", "note": "In HSE06 and r²SCAN the H that is given off ends bonded to Si8, and not as a free atom. In HSE06 and r²SCAN the program warned that an end may lie above its minimum, which would make the barrier from it too low. In HSE06 the path passes a well of at least 0.31 eV, so it is more than one step, and only one of its tops was climbed. In HSE06 the path dips at least 0.11 eV under its start on that side of the top, so the barrier from that dip is higher. In HSE06 the path dips at least 0.24 eV under its end on that side of the top, so the barrier from that dip is higher. In r²SCAN the path passes a well of at least 0.26 eV, so it is more than one step, and only one of its tops was climbed. In r²SCAN the path dips at least 0.26 eV under its end on that side of the top, so the barrier from that dip is higher. In r²SCAN another route's end, with the products placed otherwise, lies 0.13 eV under this one's, so the barrier from there is that much higher. HSE06's band came to another top than r²SCAN's, with an atom over 0.7 Å away. So their barriers differ by the route as well as by the functional, and the top's vibrations aren't those of HSE06's. An H lies between its bonds at only one of HSE06's and r²SCAN's tops. So r²SCAN's zero-point terms may not suit the hybrids' barriers, and neither the hybrids' rates nor an isotope ratio is given.", "HSE06": -0.12, "HISS": -0.1, "LC-ωPBE": -0.11, "r²SCAN": -0.21, "r²SCAN+rVV10": -0.18, "RPBE": -0.3}, {"member": "a dangling bond on Si, backed by two Si and one O, at H114, 0.6 Å into the Si from interface 1, the upper (001) face of Si under Al₂O₃", "note": "In HSE06 and r²SCAN the H that is given off ends bonded to Si90, and not as a free atom.", "HSE06": -0.19, "HISS": -0.21, "LC-ωPBE": -0.25, "r²SCAN": -0.25, "r²SCAN+rVV10": -0.23, "RPBE": -0.18}, {"member": "a dangling bond on Si, backed by two Si and one O, at H120, 0.6 Å into the Si from interface 2, the lower (001) face of Si under Al₂O₃", "note": "In HSE06 and r²SCAN the H that is given off ends bonded to Si13, and not as a free atom. In HSE06 and r²SCAN the program warned that an end may lie above its minimum, which would make the barrier from it too low. In HSE06 the path passes a well of at least 0.51 eV, so it is more than one step, and only one of its tops was climbed. In HSE06 the path dips at least 0.47 eV under its start on that side of the top, so the barrier from that dip is higher. In r²SCAN the path passes a well of at least 0.21 eV, so it is more than one step, and only one of its tops was climbed. In r²SCAN the path dips at least 0.10 eV under its start on that side of the top, so the barrier from that dip is higher.", "HSE06": -0.7, "HISS": -0.73, "LC-ωPBE": -0.66, "r²SCAN": -0.8, "r²SCAN+rVV10": -0.77, "RPBE": -0.67}], "agreement": {"margin": 0.05, "all methods": {"on_each_member's_sign": {"agree": 4, "disagree": 0}, "on_each_pair's_order": {"agree": 5, "disagree": 1}}, "HISS against HSE06": {"on_each_member's_sign": {"agree": 4, "disagree": 0}, "on_each_pair's_order": {"agree": 6, "disagree": 0}, "mean_difference": -0.0075, "mean_absolute_difference_as_percent_of_the_mean_size": 6.1, "mean_absolute_difference_in_changes_between_members_as_percent_of_their_mean_size": 6.6}, "LC-ωPBE against HSE06": {"on_each_member's_sign": {"agree": 4, "disagree": 0}, "on_each_pair's_order": {"agree": 6, "disagree": 0}, "mean_difference": 0.02, "mean_absolute_difference_as_percent_of_the_mean_size": 17.4, "mean_absolute_difference_in_changes_between_members_as_percent_of_their_mean_size": 18.5}, "r²SCAN against HSE06": {"on_each_member's_sign": {"agree": 4, "disagree": 0}, "on_each_pair's_order": {"agree": 5, "disagree": 0, "too_close_to_tell": 1}, "mean_difference": -0.0775, "mean_absolute_difference_as_percent_of_the_mean_size": 27.0, "mean_absolute_difference_in_changes_between_members_as_percent_of_their_mean_size": 5.8}, "r²SCAN+rVV10 against HSE06": {"on_each_member's_sign": {"agree": 4, "disagree": 0}, "on_each_pair's_order": {"agree": 5, "disagree": 0, "too_close_to_tell": 1}, "mean_difference": -0.0475, "mean_absolute_difference_as_percent_of_the_mean_size": 16.5, "mean_absolute_difference_in_changes_between_members_as_percent_of_their_mean_size": 6.6}, "RPBE against HSE06": {"on_each_member's_sign": {"agree": 4, "disagree": 0}, "on_each_pair's_order": {"agree": 5, "disagree": 1}, "mean_difference": -0.035, "mean_absolute_difference_as_percent_of_the_mean_size": 19.1, "mean_absolute_difference_in_changes_between_members_as_percent_of_their_mean_size": 24.7}}}, {"quantity": "the top's height over the separated reactants, with the site neutral, any molecule in the gas and any carrier at the band edge of Si, in eV", "methods_and_checks": ["Plane-wave PAW DFT, with waves that fade out about a cutoff of 510 eV and end at 561, the one k-point (¼, ¼, ¼) and 0.01 eV of Gaussian smearing. A learned potential proposed each route, and r²SCAN and HSE06 each relaxed its ends and its elastic band, unless a member's note says otherwise. The other hybrids are single points on HSE06's path, and the other functionals on r²SCAN's. Each member has its own lowest route, so the partner atoms can differ, as well as what the series changes. A route has a start and an end. Each is this route's own local minimum, with the reactants or the products side by side, and their lowest form can lie well under it. A site alone was relaxed once from the clean stack's structure, with no search for lower forms. Against 10 measured activation energies of H₂'s reaction with dangling bonds and of the H's loss, with zero-point terms, HSE06 was 0.35 eV off on average (16% of their size). That missed our marks, but beat predicting no change between like cases. The others' mean misses were: HISS 0.36 eV (17%), r²SCAN 0.39 eV (18%). At the Si and Ge of a channel, its barriers counted from H₂ in the gas were on average 0.33 eV too low (21%), and its energies to free an H atom 0.48 eV too high (18%). Some of the measured barriers count from H₂ dissolved in the oxide, which could move that first error by 0.1 eV (6%) either way. Those are all in Si, SiGe, SiC or SiO₂, and no other material's, passivant's or step's energy was checked. On Al₂O₃ on Si(001): The disorder of so small a cell leaves a built-in field of about 0.7 V/nm in the film, in HSE06, which shifts its levels with depth."], "members": [{"member": "a dangling bond on Si, backed by three Si, at H108, 0.9 Å into the Si from interface 1, the upper (001) face of Si under Al₂O₃", "note": "In HSE06 and r²SCAN the start reacted as it relaxed, so it was relaxed again with Si97–F256 held apart, at about a learned potential's distance. It is no minimum, and energies that count from it depend on that distance. In HSE06 and r²SCAN the H that is given off ends bonded to Si91, and not as a free atom. In HSE06 the path from the end has to climb at least 1.01 eV out of a well past the top, which is more than its barrier. So no rate is given that way. In HSE06 the path passes a well of at least 1.01 eV, so it is more than one step, and only one of its tops was climbed. In HSE06 the path dips at least 1.01 eV under its start on that side of the top, so the barrier from that dip is higher. In r²SCAN the path from the end has to climb at least 0.89 eV out of a well past the top, which is more than its barrier. So no rate is given that way. In r²SCAN the path passes a well of at least 0.89 eV, so it is more than one step, and only one of its tops was climbed. In r²SCAN the path dips at least 0.89 eV under its start on that side of the top, so the barrier from that dip is higher.", "HSE06": 0.43, "HISS": 0.52, "LC-ωPBE": 0.65, "r²SCAN": 0.12, "r²SCAN+rVV10": -0.04, "RPBE": 0.71}, {"member": "a dangling bond on Si, backed by three Si, at H126, 0.5 Å into the Si from interface 2, the lower (001) face of Si under Al₂O₃", "note": "The two functionals' paths differ, so only the values on r²SCAN's, whose climbed top is the lower, are given here. In HSE06 and r²SCAN the H that is given off ends bonded to Si8, and not as a free atom. In HSE06 and r²SCAN the program warned that an end may lie above its minimum, which would make the barrier from it too low. In HSE06 the path passes a well of at least 0.31 eV, so it is more than one step, and only one of its tops was climbed. In HSE06 the path dips at least 0.11 eV under its start on that side of the top, so the barrier from that dip is higher. In HSE06 the path dips at least 0.24 eV under its end on that side of the top, so the barrier from that dip is higher. In r²SCAN the path passes a well of at least 0.26 eV, so it is more than one step, and only one of its tops was climbed. In r²SCAN the path dips at least 0.26 eV under its end on that side of the top, so the barrier from that dip is higher. In r²SCAN another route's end, with the products placed otherwise, lies 0.13 eV under this one's, so the barrier from there is that much higher. HSE06's band came to another top than r²SCAN's, with an atom over 0.7 Å away. So their barriers differ by the route as well as by the functional, and the top's vibrations aren't those of HSE06's. An H lies between its bonds at only one of HSE06's and r²SCAN's tops. So r²SCAN's zero-point terms may not suit the hybrids' barriers, and neither the hybrids' rates nor an isotope ratio is given.", "r²SCAN": -0.15, "r²SCAN+rVV10": -0.31, "RPBE": 0.33}, {"member": "a dangling bond on Si, backed by two Si and one O, at H114, 0.6 Å into the Si from interface 1, the upper (001) face of Si under Al₂O₃", "note": "In HSE06 and r²SCAN the H that is given off ends bonded to Si90, and not as a free atom."}, {"member": "a dangling bond on Si, backed by two Si and one O, at H120, 0.6 Å into the Si from interface 2, the lower (001) face of Si under Al₂O₃", "note": "In HSE06 and r²SCAN the H that is given off ends bonded to Si13, and not as a free atom. In HSE06 and r²SCAN the program warned that an end may lie above its minimum, which would make the barrier from it too low. In HSE06 the path passes a well of at least 0.51 eV, so it is more than one step, and only one of its tops was climbed. In HSE06 the path dips at least 0.47 eV under its start on that side of the top, so the barrier from that dip is higher. In r²SCAN the path passes a well of at least 0.21 eV, so it is more than one step, and only one of its tops was climbed. In r²SCAN the path dips at least 0.10 eV under its start on that side of the top, so the barrier from that dip is higher.", "HSE06": 1.06, "HISS": 1.18, "r²SCAN": 0.82, "r²SCAN+rVV10": 0.65, "RPBE": 1.22}]}, {"quantity": "the reaction energy between the separated reactants and products, in eV", "methods_and_checks": ["Plane-wave PAW DFT, with waves that fade out about a cutoff of 510 eV and end at 561, the one k-point (¼, ¼, ¼) and 0.01 eV of Gaussian smearing. A learned potential proposed each route, and r²SCAN and HSE06 each relaxed its ends and its elastic band, unless a member's note says otherwise. The other hybrids are single points on HSE06's path, and the other functionals on r²SCAN's. Each member has its own lowest route, so the partner atoms can differ, as well as what the series changes. A route has a start and an end. Each is this route's own local minimum, with the reactants or the products side by side, and their lowest form can lie well under it. A site alone was relaxed once from the clean stack's structure, with no search for lower forms. Against 10 measured activation energies of H₂'s reaction with dangling bonds and of the H's loss, with zero-point terms, HSE06 was 0.35 eV off on average (16% of their size). That missed our marks, but beat predicting no change between like cases. The others' mean misses were: HISS 0.36 eV (17%), r²SCAN 0.39 eV (18%). At the Si and Ge of a channel, its barriers counted from H₂ in the gas were on average 0.33 eV too low (21%), and its energies to free an H atom 0.48 eV too high (18%). Some of the measured barriers count from H₂ dissolved in the oxide, which could move that first error by 0.1 eV (6%) either way. Those are all in Si, SiGe, SiC or SiO₂, and no other material's, passivant's or step's energy was checked. On Al₂O₃ on Si(001): The disorder of so small a cell leaves a built-in field of about 0.7 V/nm in the film, in HSE06, which shifts its levels with depth."], "members": [{"member": "a dangling bond on Si, backed by three Si, at H108, 0.9 Å into the Si from interface 1, the upper (001) face of Si under Al₂O₃", "note": "In HSE06 and r²SCAN the start reacted as it relaxed, so it was relaxed again with Si97–F256 held apart, at about a learned potential's distance. It is no minimum, and energies that count from it depend on that distance. In HSE06 and r²SCAN the H that is given off ends bonded to Si91, and not as a free atom. In HSE06 the path from the end has to climb at least 1.01 eV out of a well past the top, which is more than its barrier. So no rate is given that way. In HSE06 the path passes a well of at least 1.01 eV, so it is more than one step, and only one of its tops was climbed. In HSE06 the path dips at least 1.01 eV under its start on that side of the top, so the barrier from that dip is higher. In r²SCAN the path from the end has to climb at least 0.89 eV out of a well past the top, which is more than its barrier. So no rate is given that way. In r²SCAN the path passes a well of at least 0.89 eV, so it is more than one step, and only one of its tops was climbed. In r²SCAN the path dips at least 0.89 eV under its start on that side of the top, so the barrier from that dip is higher.", "HSE06": 0.69, "HISS": 0.54, "LC-ωPBE": 0.48, "r²SCAN": 0.6, "r²SCAN+rVV10": 0.52, "RPBE": 1.13}, {"member": "a dangling bond on Si, backed by three Si, at H126, 0.5 Å into the Si from interface 2, the lower (001) face of Si under Al₂O₃", "note": "In HSE06 and r²SCAN the H that is given off ends bonded to Si8, and not as a free atom. In HSE06 and r²SCAN the program warned that an end may lie above its minimum, which would make the barrier from it too low. In HSE06 the path passes a well of at least 0.31 eV, so it is more than one step, and only one of its tops was climbed. In HSE06 the path dips at least 0.11 eV under its start on that side of the top, so the barrier from that dip is higher. In HSE06 the path dips at least 0.24 eV under its end on that side of the top, so the barrier from that dip is higher. In r²SCAN the path passes a well of at least 0.26 eV, so it is more than one step, and only one of its tops was climbed. In r²SCAN the path dips at least 0.26 eV under its end on that side of the top, so the barrier from that dip is higher. In r²SCAN another route's end, with the products placed otherwise, lies 0.13 eV under this one's, so the barrier from there is that much higher. HSE06's band came to another top than r²SCAN's, with an atom over 0.7 Å away. So their barriers differ by the route as well as by the functional, and the top's vibrations aren't those of HSE06's. An H lies between its bonds at only one of HSE06's and r²SCAN's tops. So r²SCAN's zero-point terms may not suit the hybrids' barriers, and neither the hybrids' rates nor an isotope ratio is given.", "HSE06": 0.18, "HISS": 0.08, "LC-ωPBE": 0.03, "r²SCAN": 0.1, "r²SCAN+rVV10": 0.03, "RPBE": 0.35}, {"member": "a dangling bond on Si, backed by two Si and one O, at H114, 0.6 Å into the Si from interface 1, the upper (001) face of Si under Al₂O₃", "note": "In HSE06 and r²SCAN the H that is given off ends bonded to Si90, and not as a free atom.", "HSE06": 0.18, "HISS": 0.06, "LC-ωPBE": -0.01, "r²SCAN": 0.09, "r²SCAN+rVV10": 0.02, "RPBE": 0.56}, {"member": "a dangling bond on Si, backed by two Si and one O, at H120, 0.6 Å into the Si from interface 2, the lower (001) face of Si under Al₂O₃", "note": "In HSE06 and r²SCAN the H that is given off ends bonded to Si13, and not as a free atom. In HSE06 and r²SCAN the program warned that an end may lie above its minimum, which would make the barrier from it too low. In HSE06 the path passes a well of at least 0.51 eV, so it is more than one step, and only one of its tops was climbed. In HSE06 the path dips at least 0.47 eV under its start on that side of the top, so the barrier from that dip is higher. In r²SCAN the path passes a well of at least 0.21 eV, so it is more than one step, and only one of its tops was climbed. In r²SCAN the path dips at least 0.10 eV under its start on that side of the top, so the barrier from that dip is higher.", "HSE06": -0.11, "HISS": -0.24, "LC-ωPBE": -0.28, "r²SCAN": -0.2, "r²SCAN+rVV10": -0.28, "RPBE": 0.22}], "agreement": {"margin": 0.05, "all methods": {"on_each_member's_sign": {"agree": 1, "disagree": 1, "too_close_to_tell": 2}, "on_each_pair's_order": {"agree": 5, "disagree": 0, "too_close_to_tell": 1}}, "HISS against HSE06": {"on_each_member's_sign": {"agree": 4, "disagree": 0}, "on_each_pair's_order": {"agree": 5, "disagree": 0, "too_close_to_tell": 1}, "mean_difference": -0.125, "mean_absolute_difference_as_percent_of_the_mean_size": 43.1, "mean_absolute_difference_in_changes_between_members_as_percent_of_their_mean_size": 6.7}, "LC-ωPBE against HSE06": {"on_each_member's_sign": {"agree": 2, "disagree": 0, "too_close_to_tell": 2}, "on_each_pair's_order": {"agree": 5, "disagree": 0, "too_close_to_tell": 1}, "mean_difference": -0.18, "mean_absolute_difference_as_percent_of_the_mean_size": 62.1, "mean_absolute_difference_in_changes_between_members_as_percent_of_their_mean_size": 8.3}, "r²SCAN against HSE06": {"on_each_member's_sign": {"agree": 4, "disagree": 0}, "on_each_pair's_order": {"agree": 5, "disagree": 0, "too_close_to_tell": 1}, "mean_difference": -0.0875, "mean_absolute_difference_as_percent_of_the_mean_size": 30.2}, "r²SCAN+rVV10 against HSE06": {"on_each_member's_sign": {"agree": 2, "disagree": 0, "too_close_to_tell": 2}, "on_each_pair's_order": {"agree": 5, "disagree": 0, "too_close_to_tell": 1}, "mean_difference": -0.162, "mean_absolute_difference_as_percent_of_the_mean_size": 56.0, "mean_absolute_difference_in_changes_between_members_as_percent_of_their_mean_size": 2.9}, "RPBE against HSE06": {"on_each_member's_sign": {"agree": 3, "disagree": 1}, "on_each_pair's_order": {"agree": 5, "disagree": 0, "too_close_to_tell": 1}, "mean_difference": 0.33, "mean_absolute_difference_as_percent_of_the_mean_size": 113.8, "mean_absolute_difference_in_changes_between_members_as_percent_of_their_mean_size": 35.8}}}]}